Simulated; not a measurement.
{"title": "A matched pair for the selective deposition of Ru: Ru(PhEt)(Et-chd), with no inhibitor, on oxidised Cu and on SiO₂", "precursor": "Ru(PhEt)(Et-chd) [(1-ethyl-1,4-cyclohexadiene)(ethylbenzene)ruthenium]", "co-reactant": "H₂ [hydrogen]", "series": ["Selective deposition: Ru(PhEt)(Et-chd) [(1-ethyl-1,4-cyclohexadiene)(ethylbenzene)ruthenium], with no inhibitor, on two surfaces. The first is each member in turn, and the second is amorphous SiO₂ with 4.1 OH per nm²", "Selective deposition: each precursor, with no inhibitor, on two surfaces. The first is Cu₂O(100) with 5.6 bridging OH per nm² (a model of copper's native oxide), and the second is amorphous SiO₂ with 4.1 OH per nm²"], "method": "Plane-wave PAW DFT, on periodic slabs. Learned potentials quenched any glass and proposed the poses and paths, and r²SCAN+rVV10 refined the lowest, so it gives the structures, bond lengths and charges. The other functionals' energies are single points on those structures, with hybrids only where the slab has a gap. A lower pose or path may exist, and only a few sorts of first reaction were searched.", "known_errors": "Such calculations failed our test of whether they predict a measured selectivity. A kinetic rule, which we fixed beforehand, turned their energies into a call of growth on one surface, on the other, or with no selectivity. It was right for 22 of 50 published cases (44%), where always saying “no selectivity” is right for 25. Of the 25 selective cases it got 6 and had 3 backwards, and it called 9 of the other 25 selective. Where all the functionals agreed it was right for 19 of 38. On 24 further cases it got 11, as does that same guess. This tests the slabs, the energies and that rule together, and says nothing of any one energy's accuracy. The simpler comparisons of rates that are given here weren't tested themselves, and neither they nor the methods' agreement should be read as a forecast of whether or where a film grows. Each surface is one small, ideal patch, which is taken to stay as it is. A rate is that of the most reactive site that was found, however scarce, so a face with few such sites can seem as reactive as one with many. Steps, grain boundaries, dirt, later reactions, the precursor's decomposition in the gas and the growth of nuclei are left out, so a ratio of first steps' rates isn't a film's selectivity. This method's transition states missed our check against measurements: r²SCAN+rVV10 put 18 of 19, mostly of small molecules on silicon and metals, lower against the gas than experiments do, and was off by 0.38 eV on average (76% of their mean size, or 3.7 decades in a rate at 250 °C), and rev-vdW-DF2 by 0.30 eV (59%). A second check judged r²SCAN+rVV10's mean errors by pass marks that we fixed beforehand. Its measurements are mostly of small molecules, and its desorptions mostly of weakly bound ones, near 200 K. The 55 free-energy barriers to desorption from metals were 22% off, mostly too high, which passes, but is no better than guessing one value for all (rev-vdW-DF2 was 30% off, mostly too low, and misses). Without Au and Ag r²SCAN+rVV10's error is 32%, which would miss. The 31 on bare oxides and graphite were 18% off, which passes (rev-vdW-DF2 was 29% off, and misses). The 20 prefactors of desorption were 1.5 decades off, mostly too high, which only just passes, but is no better than guessing one value for all. The 16 free-energy barriers to a first reaction on metals were 26% off, mostly too low, which misses (rev-vdW-DF2 was 26% off, mostly too low, and misses). The 14 free-energy barriers to a layer's decomposition on metals were 51% off, mostly too high, which misses, and is no better than guessing one value for all (rev-vdW-DF2 was 50% off, and misses). The worst was four times too high, in a perfect layer that left its fragments no free site, and 3 more layers gave no value. The 10 chances that a precursor reacts at a collision were 4.2 decades off, too high in 8, which misses, and is no better than guessing one value for all (rev-vdW-DF2 was 4.0 decades off, too high in 8, and misses). About half of those references are our estimates from the dose that saturates a face, whereas the calculation is for its best site. The 12 chances that H₂ or CH₄ reacts at a collision with a metal were 1.6 decades off, too high in 12, which passes (rev-vdW-DF2 was 1.0 decades off, too high in 10, and passes). The 43 full layers' densities were 27% off, which misses. On metals the outcome was right for 42 of 43 molecules that react on heating, and 18 of 27 that leave whole, which misses. Another 5 of its slowest cases hadn't ended. No rate was checked for a precursor of Mo, Ru or Hf, on a native oxide, or for any precursor on a layer. The SiO₂ slab isn't in its lowest form. The values here count from the slab as it was prepared, unless they say otherwise.", "definitions": "Energies are electronic ones, in eV, with no zero-point term. A binding energy, a top and a reaction energy count from the surface and the molecule apart, and are negative where they lie lower. A reaction's top is its highest saddle, or what stands in for one, and its products may lie higher still. Its barrier is that top above the whole molecule's bound state, as it's given. No barrier was searched between that state and the gas or a path's start, so the desorption barrier is taken as the binding's size. A reaction's values are those of the site where its path was followed, and its product may lie lower at another. A table of the fastest reaction's rates takes each method's own fastest at each temperature. A star marks what is bound to the surface, and ·H a molecule or ligand that has taken up a hydrogen.", "rates": {"about": "Rates are by transition-state theory, from each named method's energies on r²SCAN+rVV10's structures, with a value for each temperature. The spread is the range of the methods' logarithms. rev-vdW-DF2 and optB88-vdW are close kin, so their agreement shows little. Gases are ideal, with their translation, rigid rotation, symmetry number and spin. Calculated vibrations are r²SCAN+rVV10's harmonic ones, of the whole molecule and of the surface's light atoms that it engages. A small imaginary one counts as real, and any under 50 cm⁻¹ is raised to that. Estimated vibrations come from a rule of ours, which turns a gas's rigid motions into soft vibrations and is fitted to calculated ones, so their prefactors are only typical ones. On 919 calculated states, most of them outside that fit, it misses the free energy's thermal part by 12% on average (about 13-fold in a rate at 280 °C), and by far more with bulky ligands, so it's shifted to match a like calculated state where there is one. Where H₂ meets a precursor's fragment, the estimate for a top or an added product is instead the median of the like calculated ones, which misses those by 7% on average. Every site is taken to cover 0.2 nm², to match the calculated one, to ignore its neighbours and to trap each molecule that strikes it while it's empty. Desorption follows from that by detailed balance. “At once” marks a constant over kT/h, about 10¹³ s⁻¹, where this theory fails and no spread is given. A reaction's rate is how fast an unreacted site is converted for good, if that were its only reaction. A product can fall back until its by-product leaves, or until a further step uses it up, which is assumed to take a second. Only the time that a site spends unreacted is counted, so a rate can exceed that step's. The rate includes the wait for a molecule, so it can't exceed the collisions, and methods that all reach that limit may still differ on the barrier. Tunnelling, other conformers and a weakly bound molecule's free gliding are left out, so the spread isn't the whole error. These are single steps on an ideal face, and not rates of growth.", "celsius": [150, 250, 350], "pressures_Pa": {"precursor": 10, "co-reactant": 100}}, "surfaces": {"oxidised Cu": {"is": "Cu₂O(100) with 5.6 bridging OH per nm² (a model of copper's native oxide)", "note": "A real native oxide is disordered, can have Cu(II) at its top, and has the metal beneath it. This slab has none of those, and no Cu that lacks a bond.", "slab's_band_edges_from_the_vacuum_eV": {"r²SCAN+rVV10": {"highest_filled": -4.16, "lowest_empty": -3.0}, "HSE06-D3(BJ)": {"highest_filled": -4.9, "lowest_empty": -2.51}}}, "SiO₂": {"is": "amorphous SiO₂ with 4.1 OH per nm²", "note": "This is one patch of 1.5 nm² of one glass, whose sites differ from each other and from other patches'. It has strained small rings, and hollows about 5 Å deep.", "its_form_here": "These are the values of another form of the surface, 0.02 eV below the prepared one in r²SCAN+rVV10, to which it relaxed once a molecule was taken off.", "slab's_band_edges_from_the_vacuum_eV": {"r²SCAN+rVV10": {"highest_filled": -7.92, "lowest_empty": -1.73}, "HSE06-D3(BJ)": {"highest_filled": -8.86, "lowest_empty": -1.54}}}}, "co_reactant_on_the_clean_surface": {"oxidised Cu": {"cell": "1.43 nm², 120 atoms before the gas, 1×1 k-points and 540 eV", "whole_molecule": {"shortest_distances_Å": {"its H to the face's Cu": 3.04}, "bader_charge_of_the_bound_molecule_e": -0.01, "binding_energy_eV": {"r²SCAN+rVV10": -0.09, "rev-vdW-DF2": -0.07, "optB88-vdW": -0.09, "HSE06-D3(BJ)": -0.1, "spread": "0.03 eV"}, "vibrations": "calculated", "desorption": {"log10_prefactor_per_second_at_250_C": 12.2, "log10_rate_constant_per_second": {"r²SCAN+rVV10": [12.2, 12.3, 12.2], "rev-vdW-DF2": [12.5, 12.4, 12.4], "optB88-vdW": [12.2, 12.2, 12.2], "HSE06-D3(BJ)": [12.1, 12.1, 12.1], "spread": [0.4, 0.3, 0.3]}}}, "fastest_reaction_by_r²SCAN+rVV10_at_250_C": {"equation": "OH* + H₂ → H* + H₂O", "sort": "condensation of its H–H with the face's O–H group", "lengths_at_its_top_Å": {"H–H, parting": 0.88, "H–O, forming": 1.52, "Cu–H, forming": 1.6}, "barrier_eV": {"r²SCAN+rVV10": 1.02, "rev-vdW-DF2": 1.06, "optB88-vdW": 1.12, "HSE06-D3(BJ)": 1.07, "spread": "0.10 eV (10%)"}, "reaction_energy_with_the_by_product_in_the_gas_eV": {"r²SCAN+rVV10": 0.1, "rev-vdW-DF2": 0.08, "optB88-vdW": 0.18, "HSE06-D3(BJ)": 0.02, "spread": "0.16 eV (160%)"}, "desorption_barrier_of_the_by_product_eV": "The products lie under 0.1 eV higher apart than where the path ended, which may be a strained state.", "vibrations": "calculated", "log10_prefactor_per_second_at_250_C": 10.5}, "log10_rate_of_the_fastest_reaction_per_site_per_second": {"r²SCAN+rVV10": [-7.4, -5.2, -3.7], "rev-vdW-DF2": [-8.1, -5.8, -4.2], "optB88-vdW": [-8.5, -6.1, -4.4], "HSE06-D3(BJ)": [-7.8, -5.5, -4.0], "spread": [1.1, 0.9, 0.7]}, "other_reactions": [{"equation": "H₂ → H* + H*", "doubts": ["Some of these results are doubtful; see the notes after them."], "notes_on_the_results": {"doubts": ["At 250 °C its product mostly falls back.", "A stretch of its way has no located saddle, and a higher one may lie there.", "A path with a saddle 0.29 eV lower was passed over, for its poorer product or its other stages."]}}]}}, "co_reactant_on_what_the_precursor_leaves_at_250_C": {"oxidised Cu": {"the_fragment": "It's the product of O–H* + Ru(PhEt)(Et-chd) → O–Ru(PhEt)(Et-chd·H)*. The fragment is taken as given. By r²SCAN+rVV10 at 250 °C and 10 Pa it forms at 10^-6.9 s⁻¹ for each site, and falls back at 10^4.2 s⁻¹. ·H₂ marks a ligand that has taken up two hydrogens. An atom that is called the face's may be the fragment's.", "cell": "1.43 nm², 159 atoms before the gas, 1×1 k-points and 540 eV", "whole_molecule": {"shortest_distances_Å": {"its H to the face's Cu": 3.07}, "bader_charge_of_the_bound_molecule_e": -0.01, "binding_energy_eV": {"r²SCAN+rVV10": -0.11, "rev-vdW-DF2": -0.09, "optB88-vdW": -0.13, "HSE06-D3(BJ)": -0.13, "spread": "0.04 eV (36%)"}, "vibrations": "calculated", "desorption": {"log10_prefactor_per_second_at_250_C": 12.4, "log10_rate_constant_per_second": {"r²SCAN+rVV10": [12.2, 12.2, 12.2], "rev-vdW-DF2": [12.3, 12.3, 12.3], "optB88-vdW": [11.9, 12.0, 12.1], "HSE06-D3(BJ)": [11.9, 12.0, 12.1], "spread": [0.4, 0.3, 0.2]}}}, "fastest_reaction_by_r²SCAN+rVV10_at_250_C": {"equation": "Ru(PhEt)(Et-chd·H)* + H₂ → Ru(Et-chd·H)(H₂)* + PhEt", "doubts": ["Some of these results are doubtful; see the notes after them."], "sort": "displacement of the fragment's PhEt", "lengths_at_its_top_Å": {"Ru–C, parting": 2.21, "Ru–H, forming": 4.41}, "barrier_eV": {"rev-vdW-DF2": 0.84, "optB88-vdW": 0.78, "HSE06-D3(BJ)": 0.89}, "reaction_energy_with_the_by_product_in_the_gas_eV": {"r²SCAN+rVV10": 0.77, "rev-vdW-DF2": 0.7, "optB88-vdW": 0.81, "HSE06-D3(BJ)": 0.78, "spread": "0.11 eV (14%)"}, "vibrations": "calculated and estimated", "log10_prefactor_per_second_at_250_C": 11.7, "notes_on_the_results": {"doubts": ["A constrained structure stands in for its transition state, so its rate is rough."]}}, "log10_rate_of_the_fastest_reaction_per_site_per_second": {"rev-vdW-DF2": [-4.5], "optB88-vdW": [-3.3, -1.7, -0.6]}, "other_reactions": [{"equation": "Ru(PhEt)(Et-chd·H)* + H₂ → RuH(PhEt)* + Et-chd·H₂", "doubts": ["Some of these results are doubtful; see the notes after them."], "r²SCAN+rVV10": {"reaction_energy_with_the_by_product_in_the_gas_eV": -0.74}, "notes_on_the_results": {"doubts": ["The total spin changes on its way, and that crossing wasn't calculated.", "Its top has no imaginary vibration among the atoms that were moved, so it's very flat, or needs more of the face to move.", "Its saddle is very loose, or another motion's."]}}, {"equation": "Ru(PhEt)(Et-chd·H)* + H₂ → RuH(PhEt)(Et-chd·H)* + H*, with that H on an atom that held the fragment", "doubts": ["Some of these results are doubtful; see the notes after them."], "notes_on_the_results": {"doubts": ["At its path's end the fragment's metal has lost its last bond to the face, which the equation doesn't show.", "Its reaction energy is that of a lower form of the product, to which no way was calculated."]}}]}, "SiO₂": {"the_fragment": "It's the product of O–H* + Ru(PhEt)(Et-chd) → O–Ru(PhEt)(Et-chd·H)*. The fragment is taken as given. By r²SCAN+rVV10 at 250 °C and 10 Pa it forms at 10^3.9 s⁻¹ for each site, and falls back at 10^7.6 s⁻¹. That first reaction has doubts of its own. ·H₂ marks a ligand that has taken up two hydrogens. An atom that is called the face's may be the fragment's.", "cell": "1.45 nm², 140 atoms before the gas, 1×1 k-points and 540 eV", "whole_molecule": {"shortest_distances_Å": {"its H to the face's O": 2.64}, "bader_charge_of_the_bound_molecule_e": 0.0, "binding_energy_eV": {"r²SCAN+rVV10": -0.07, "rev-vdW-DF2": -0.08, "optB88-vdW": -0.11, "HSE06-D3(BJ)": -0.09, "ωB97M-V": -0.09, "spread": "0.04 eV"}, "vibrations": "calculated", "desorption": {"log10_rate_constant_per_second": {"r²SCAN+rVV10": ["at once", "at once", "at once"], "rev-vdW-DF2": ["at once", "at once", "at once"], "optB88-vdW": [12.9, 12.9, 13.0], "HSE06-D3(BJ)": ["at once", "at once", 13.1], "ωB97M-V": ["at once", "at once", 13.1]}}}, "fastest_reaction_by_r²SCAN+rVV10_at_250_C": {"equation": "Ru(PhEt)(Et-chd·H)* + H₂ → RuH(PhEt)(Et-chd·H)* + H*, with that H on an atom that held the fragment, and then RuC₁₆H₂₄ leaves to the gas", "doubts": ["Some of these results are doubtful; see the notes after them."], "sort": "scission of its H–H bond across the fragment's bond to the face", "lengths_at_its_top_Å": {"H–H, parting": 0.75, "H–O, forming": 2.53, "Ru–H, forming": 3.1}, "barrier_eV": {"r²SCAN+rVV10": 0.83, "rev-vdW-DF2": 0.83, "optB88-vdW": 0.8, "HSE06-D3(BJ)": 0.71, "ωB97M-V": 0.74, "spread": "0.12 eV (14%)"}, "reaction_energy_with_the_by_product_in_the_gas_eV": {"r²SCAN+rVV10": 1.11, "rev-vdW-DF2": 1.04, "optB88-vdW": 1.51, "HSE06-D3(BJ)": 1.09, "ωB97M-V": 1.23, "spread": "0.47 eV (42%)"}, "desorption_barrier_of_the_by_product_eV": {"r²SCAN+rVV10": 1.49, "rev-vdW-DF2": 1.35, "optB88-vdW": 1.76, "HSE06-D3(BJ)": 1.61, "ωB97M-V": 1.59, "spread": "0.41 eV (28%)"}, "vibrations": "calculated and estimated", "log10_prefactor_per_second_at_250_C": 12.2, "notes_on_the_results": {"doubts": ["Its saddle is very loose, or another motion's.", "Its by-product was taken away and the rest relaxed. A short scan of any bond that held it met nothing harder than the reaction itself, but no saddle was searched for, so the rate is an upper limit.", "A path with a saddle 0.68 eV lower was passed over, for its poorer product or its other stages."]}}, "log10_rate_of_the_fastest_reaction_per_site_per_second": {"r²SCAN+rVV10": [-4.1, -2.4, -1.2], "rev-vdW-DF2": [-4.1, -2.4, -1.2], "optB88-vdW": [-3.3, -1.9], "HSE06-D3(BJ)": [-1.9, -0.7, 0.1], "ωB97M-V": [-3.2, -1.7, -0.4]}, "other_reactions": [{"equation": "Ru(PhEt)(Et-chd·H)* + H₂ → RuH(PhEt)* + Et-chd·H₂", "r²SCAN+rVV10": {"reaction_energy_with_the_by_product_in_the_gas_eV": 0.34}, "notes_on_the_results": {"doubts": ["A path with a saddle 0.34 eV lower was passed over, for its poorer product or its other stages."]}}, {"equation": "Ru(PhEt)(Et-chd·H)* + H₂ → Ru(Et-chd·H)(H₂)* + PhEt", "doubts": ["Some of these results are doubtful; see the notes after them."], "r²SCAN+rVV10": {"reaction_energy_with_the_by_product_in_the_gas_eV": 1.36}, "notes_on_the_results": {"doubts": ["Its top is a constrained structure, and no saddle."]}}]}}, "comparison": {"about": "These are calculated steps on ideal slabs, and no forecast of whether or where a film grows, even where the methods agree. A rule that we built on such steps called 22 of 50 published cases of selective deposition rightly (44%), where always saying “no selectivity” gets 25. What follows comes from the same states as the rates above. The precursor's uptake is how often an empty site gains it for at least a second. Where the bound molecule stays that long, every collision is assumed to count, less any that a calculated saddle before that state turns back. Otherwise it's the collisions times the chance of its likeliest reaction that leaves its central atom there. It has a range where a product can fall back or carry that atom off, or where the whole molecule, if it ignored its neighbours, would fill most sites but leaves within a second, as the further step that uses that state up takes a second or no time. Where r²SCAN+rVV10 has a by-product leave within that second, its calculated exit is the further step, and gives no range.", "log10_of_the_precursor's_uptake_on_oxidised Cu_over_that_on_SiO₂": {"r²SCAN+rVV10": ["-14.1 to -5.4", "-14.9 to -1.7", "-15.0 to -0.2"], "rev-vdW-DF2": ["-19.3 to -7.7", "-18.4 to -3.6", "-17.6 to -2.5"], "optB88-vdW": ["-14.2 to -10.2", "-16.0 to -5.6", "-16.3 to -3.6"], "HSE06-D3(BJ)": ["-17.6 to 5.1", "-17.8 to -2.6", "-15.5 to -1.0"], "spread": [15.3, 3.9, 3.4]}, "at_250_C": "By r²SCAN+rVV10, on oxidised Cu the precursor is taken up by reacting (O–H* + Ru(PhEt)(Et-chd) → O–Ru(PhEt)(Et-chd·H)*), at under 10^-10 s⁻¹, or at about 10^-5 s⁻¹ if the product of another path (Ru(PhEt)(Et-chd) → C₁₆H₂₁Ru* + H*, by C–H scission), which can fall back, is used up at once. On oxidised Cu that reaction may have an easier way than the one that is given, so the rate may be too low. On SiO₂ the precursor is taken up by reacting (O–H* + Ru(PhEt)(Et-chd) → O–Ru(PhEt)(Et-chd·H)*), at very roughly 10^-3 s⁻¹, or at very roughly 10^4 s⁻¹ if that product, which can fall back, is used up at once. On SiO₂ the top is approximate, so the rate is rough. On SiO₂ part of that reaction's way has no calculated top, so the rate may be too high. On SiO₂ that reaction may have an easier way than the one that is given, so the rate may be too low. Its calculated uptake is at least tenfold faster on SiO₂ by all 4 methods."}, "run_times": {"about": "Measured hours of all the calculations that this pair draws on, most of which other records share. A card is a GPU.", "programs": ["dft", "dft", "PET-MAD-S 1.6.0", "simple-dftd3 1.7"], "r²SCAN+rVV10": {"core_hours": 1410.76, "card_hours": 0.61}, "rev-vdW-DF2": {"core_hours": 42.94}, "optB88-vdW": {"core_hours": 44.17}, "HSE06-D3(BJ)": {"core_hours": 211.05, "card_hours": 0.31}, "ωB97M-V": {"core_hours": 180.86, "card_hours": 0.37}, "searches, and other runs": {"core_hours": 517.84, "card_hours": 0.5}}}